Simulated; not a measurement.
{"formula": "HfFe4Si2", "space_group": "Pnnm", "property": "electric field gradients and quadrupole couplings", "method": {"name": "r²SCAN", "program": "dft", "known_error": "In our tests on 74 crystals, none a known magnet or with a U, 83 quadrupole couplings lay typically 10% from the measured ones, but small ones can be far off, and in four salts with nearly degenerate d orbitals Fe's Mössbauer splittings were mostly 1.6 to 3 times too large."}, "notes": ["The gradients are for atoms at rest. Vzz is the tensor's principal value of largest size. A coupling is the size of eQVzz/h, for the isotope's tabulated quadrupole moment Q (Stone, IAEA, INDC(NDS)-0833, 2021). A site's number counts its element's sites in the structure's order.", "Spin–orbit coupling is left out, which can move the gradients at and beside Hf. In our tests it moved some heavy elements' by next to nothing, and Bi's in Bi₂Se₃ by over half.", "The gradients are those of the magnetic state, whose order, uneven filling of the orbitals or slight distortion can give a site a gradient or an asymmetry that the structure's symmetry forbids. Where it makes a site's atoms differ, the largest is given. An NQR line leaves out the hyperfine field of that order, which would split it.", "The remaining notes are on the crystal's structure and ground state.", "r²SCAN puts the magnetic metals Cr, Fe and Co too low in energy beside many of their compounds, so one that has been made can seem unstable, most of all where that element is among its competing phases.", "r²SCAN can give a metal moments that are too large, or that the real one lacks, and can choose the wrong order."], "caution": "Some of these results are doubtful; see the notes after them.", "structure": {"cell": {"a": 6.537, "b": 7.224, "c": 3.85}, "sites": [["Hf", "2a", 0, 0, 0], ["Fe", "4g", 0.1515, 0.3914, 0], ["Fe", "4g", 0.4217, 0.1519, 0], ["Si", "4g", 0.2673, 0.6992, 0]], "relaxed_in": "r²SCAN", "starting_structure": "a calculated one, made by putting other elements into a structure from the Materials Project or the Crystallography Open Database and relaxing it with the learned potential PET-OMat"}, "values": {"sites": {"Hf": {"Vzz_1e21_V_per_m2": 10.5, "asymmetry": 0.66, "Vzz_axis": "along c", "isotope": "177Hf", "quadrupole_coupling_size_MHz": 857, "highest_NQR_line_MHz": 175}, "Fe1": {"Vzz_1e21_V_per_m2": 2.2, "asymmetry": 0.83}, "Fe2": {"Vzz_1e21_V_per_m2": 3.14, "asymmetry": 0.21}, "Si": {"Vzz_1e21_V_per_m2": 2.12, "asymmetry": 0.2}}}, "ground_state": {"method": "r²SCAN", "program": "dft", "energy_above_hull_meV_per_atom": 42, "magnetic_order": "antiferromagnetic", "kind_of_order_is_decided_in_this_method": false}, "notes_on_the_results": {"notes": ["At Fe1, Fe2 and Si, a coarser mesh of k-points may change the gradient by up to a quarter, or by 0.04 × 10²¹ V/m² where it is small.", "Where the asymmetry is near 1, Vzz's sign and axis say little.", "The remaining notes are on the crystal's structure and ground state.", "The crystal's relaxation began in space group P4_2/mnm with 14 atoms in the primitive cell, and didn't keep that symmetry.", "The magnetic order is undecided, since the lowest states are too close to rank with confidence.", "Against the structure on which the magnetic orders were first compared, the lowest one's relaxation strains the crystal by up to 5.7% and shifts atoms by up to 0.17 Å."]}, "run_times": {"this_property": ["r²SCAN single point with electric field gradients, 2 runs (14 atoms, spin-polarised): 71 s (500 k-points) and 2.4 min (1,008 k-points) on 16 vCPUs (AMD EPYC)."]}}